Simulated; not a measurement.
{"formula": "TiPdZn6", "space_group": "P4/mmm", "property": "electric field gradients and quadrupole couplings", "method": {"name": "r²SCAN", "program": "our DFT code", "known_error": "In our tests on 74 crystals, 83 quadrupole couplings of various elements lay typically 10% from the measured ones, and within 25% four times in five, though small ones can be far off."}, "notes": ["The gradients are for atoms at rest. Vzz is the tensor's principal value of largest size. A coupling is the size of eQVzz/h, for the isotope's tabulated quadrupole moment Q (Stone, IAEA, INDC(NDS)-0833, 2021). A site's number counts its element's sites in the structure's order.", "The gradient at Pd is what is left of large parts that cancel. In our repeats of gradients over 0.3 × 10²¹ V/m² that passed our other checks, our DFT code's and VASP's sizes differed by over a quarter at 3 of 36 sites of Pd and 12 of 55 of Pt."], "caution": "Some of these results are doubtful; see the notes after them.", "structure": {"cell": {"a": 3.958, "c": 7.242}, "sites": [["Ti", "1a", 0, 0, 0], ["Pd", "1b", 0, 0, 0.5], ["Zn", "1c", 0.5, 0.5, 0], ["Zn", "1d", 0.5, 0.5, 0.5], ["Zn", "4i", 0, 0.5, 0.2538]], "relaxed_in": "r²SCAN", "starting_structure": "a calculated one from the Alexandria database"}, "values": {"sites": {"Ti": {"Vzz_1e21_V_per_m2": 1.42, "asymmetry": 0.0, "isotope": "49Ti", "quadrupole_coupling_size_MHz": 8.5, "highest_NQR_line_MHz": 1.82}, "Pd": {"Vzz_1e21_V_per_m2": -2.04, "asymmetry": 0.0, "isotope": "105Pd", "quadrupole_coupling_size_MHz": 32.5, "highest_NQR_line_MHz": 9.75}, "Zn1": {"Vzz_1e21_V_per_m2": 4.82, "asymmetry": 0.0, "Vzz_axis": "along c", "isotope": "67Zn", "quadrupole_coupling_size_MHz": 14.2, "highest_NQR_line_MHz": 4.26}, "Zn2": {"Vzz_1e21_V_per_m2": 6.18, "asymmetry": 0.0, "Vzz_axis": "along c", "isotope": "67Zn", "quadrupole_coupling_size_MHz": 18.2, "highest_NQR_line_MHz": 5.47}, "Zn3": {"Vzz_1e21_V_per_m2": 3.09, "asymmetry": 0.45, "Vzz_axis": "at right angles to c", "isotope": "67Zn", "quadrupole_coupling_size_MHz": 9.11, "highest_NQR_line_MHz": 2.64}}}, "ground_state": {"method": "r²SCAN", "program": "our DFT code", "energy_above_hull_meV_per_atom": 9, "magnetic_order": "none"}, "notes_on_the_results": {"notes": ["At Ti and Pd, a coarser mesh of k-points may change the gradient by up to a quarter, or by 0.04 × 10²¹ V/m² where it is small."]}, "run_times": {"this_property": ["Our DFT code, r²SCAN single point with electric field gradients (8 atoms, 3,468 k-points): 16 s on 16 vCPUs (Intel Xeon).", "Our DFT code, r²SCAN single point with electric field gradients (8 atoms, 1,536 k-points): 28 s on 4 vCPUs (AMD EPYC).", "Together these used 6.1 vCPU-minutes."]}}